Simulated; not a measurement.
{"formula": "LaZn2Al5", "space_group": "Immm", "property": "relaxed structure and formation energy", "method": {"name": "r²SCAN", "program": "dft", "known_error": "On alloys and other crystals with few anions or none in our tests, it missed measured formation enthalpies by 0.05 eV per atom and volumes by 1.5% on average. Its competing phases and elements may have used any of our builds. Put on one zero, their energies agreed within 0.13 meV per atom in nine of ten, but about one magnetic run in fifty ended in another state."}, "notes": ["A learned potential took the relaxation's first steps, and DFT finished it. No distortion of lower symmetry was looked for, except any that an order of spins or orbitals brings, so the crystal may be unstable against one.", "The hull is built from a list of measured and predicted phases of these elements, in the same method. Most of those were relaxed by a learned potential and then loosely by DFT, which in a few left the potential's cell as it was.", "The states at the Fermi level are averaged over about 0.1 eV.", "A label such as Al1 counts that element's sites, in the structure's order.", "The formation energy is relative to double hcp La, hcp Zn and fcc Al.", "Our list of phases has no other structure of this formula, so none was compared."], "structure": {"cell": {"a": 4.089, "b": 7.334, "c": 9.949}, "sites": [["La", "2a", 0, 0, 0], ["Zn", "4j", 0.5, 0, 0.2477], ["Al", "2d", 0.5, 0, 0.5], ["Al", "8l", 0, 0.186, 0.3579]], "relaxed_in": "r²SCAN", "before_relaxation": {"source": "a calculated one from the Alexandria database", "space_group": "Immm", "cell": {"a": 4.17, "b": 7.363, "c": 9.947}, "sites": [["La", "2a", 0, 0, 0], ["Zn", "4j", 0.5, 0, 0.2458], ["Al", "2d", 0.5, 0, 0.5], ["Al", "8l", 0, 0.185, 0.3586]]}}, "values": {"formation_energy_eV_per_atom": -0.231, "energy_above_hull_meV_per_atom": 86, "cohesive_energy_eV_per_atom": 3.33, "band_gap_eV": 0.0, "states_at_fermi_level_per_eV_per_atom": 0.48, "unenhanced_sommerfeld_coefficient_mJ_per_K2_per_mol_of_atoms": 1.14, "density_g_per_cm3": 4.5, "volume_Å3_per_atom": 18.65, "magnetic_order": "none", "dimensions_of_bonding": 3, "is_polar": false, "nearest_neighbours_Å": {"Zn–Al": 2.51, "La–Zn": 3.2}, "neighbours": {"La": "4 Zn at 3.20 Å and 10 Al (8 at 3.39 and 2 at 3.67 Å)", "Zn": "7 Al (1 at 2.51, 2 at 2.53 and 4 at 2.69 Å) and 2 La at 3.20 Å", "Al1": "2 Zn at 2.51 Å (180° apart), 8 Al at 2.84 Å and 2 La at 3.67 Å", "Al2": "3 Zn (1 at 2.53 and 2 at 2.69 Å), 6 Al at 2.73 to 3.11 Å and 2 La at 3.39 Å"}, "lowest_mixture_of_other_formulas": [{"formula": "LaZn2Al2", "space_group": "I4/mmm", "share_of_atoms": 0.625, "formation_energy_eV_per_atom": -0.507, "structure_is_from": "the Materials Project"}, {"formula": "Al", "share_of_atoms": 0.375}], "energy_above_that_mixture_meV_per_atom": 86}, "notes_on_the_results": {"notes": ["No lower state came from starting with parallel or opposed spins."]}, "run_times": {"relaxation_and_ground_state": ["The learned potential PET-MAD, first guess at the structure, which DFT may not use (8 atoms): 11 s on 4 vCPUs (AMD EPYC).", "r²SCAN single point, 8 runs (8 atoms): from 6 s (288 k-points, light settings) to 13 s (288 k-points, spin-polarised, light settings) on 4 vCPUs, summing to 82 s.", "r²SCAN single point, 4 runs (16 atoms, spin-polarised, light settings): from 7 s (144 k-points) to 10 s (150 k-points) on 16 vCPUs (AMD EPYC), summing to 35 s.", "r²SCAN relaxation, 2 runs (8 atoms, 5 steps): 10 s (288 k-points) and 10 s (576 k-points) on 16 vCPUs (AMD EPYC).", "r²SCAN single point with band energies (8 atoms, 288 k-points, bands at 244 k-points): 7 s on 16 vCPUs (AMD EPYC).", "Together these used 23 vCPU-minutes."]}}